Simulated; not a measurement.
{"formula": "InGaBr2", "space_group": "P2_1/m", "property": "refractive index and optical absorption", "method": {"name": "r²SCAN+rVV10 by independent particles, moved to HSE06's gap, without excitons, local fields, phonons or spin–orbit coupling", "program": "dft", "known_error": "In our tests on 54 crystals with direct gaps over 1.2 eV, it missed the refractive index measured below the gap by 3% on average, while Abbe numbers were about a quarter too high, and absorption near the edge was often only half the measured."}, "notes": ["Local fields would lower the index and the absorption most for light polarised perpendicular to its layers. In our tests on four layered semiconductors, that index less the one within the layers was 0.2 to 0.6 too high, so a large birefringence may be half the real one, and a small one many times too small or of the wrong sign.", "The onsets share the error of HSE06's gap. In our tests on 31 oxides and halides of Zn, Cd, Ga, In, Ge, Sn or Sb, HSE06's gap was nearly always narrower than the measured one, by 0.55 eV on average.", "Coordinates of k are in the reciprocal axes of the conventional cell.", "The remaining notes are on the crystal's structure and ground state.", "The gap of a halide in r²SCAN+rVV10 is typically 25 to 35% too narrow, by our tests."], "caution": "Some of these results are doubtful; see the notes after them.", "structure": {"cell": {"a": 6.343, "b": 4.336, "c": 8.99, "beta": 111.13}, "sites": [["In", "2e", 0.1853, 0.25, 0.2964], ["Ga", "2e", 0.2346, 0.25, 0.801], ["Br", "2e", 0.6985, 0.25, 0.4176], ["Br", "2e", 0.6967, 0.25, 0.9308]], "relaxed_in": "r²SCAN+rVV10", "starting_structure": "a calculated one from the Alexandria database"}, "values": {"refractive_index_at_long_wavelengths": 2.73, "electronic_permittivity": 7.43, "refractive_index_at_589_nm": 3.16, "refractive_index_at_589_nm_by_polarisation": {"along c": 2.89, "perpendicular to the bc plane": 3.26, "along b": 3.32}, "birefringence_at_long_wavelengths": 0.234, "birefringence_at_589_nm": 0.435, "abbe_number": null, "onset_of_direct_absorption_at_1_per_μm_eV": 1.79, "onset_above_band_gap_eV": 0.41, "onset_of_direct_absorption_at_10_per_μm_eV": 2.82, "direct_absorption_at_589_nm_per_μm": 3.0, "efficiency_of_an_ideal_solar_cell_0.5_μm_thick_by_direct_absorption_percent": 19.1}, "ground_state": {"method": "r²SCAN+rVV10", "program": "dft", "energy_above_hull_meV_per_atom": 73, "magnetic_order": "none"}, "notes_on_the_results": {"notes": ["Every transition is moved up by 0.28 eV, which makes the least direct gap 1.75 eV, as in HSE06. The band gap in HSE06 is 1.38 eV, and without phonons nothing is absorbed between the two.", "The transition across r²SCAN+rVV10's least direct gap, at a point near k = (0.5, 0.32, 0), is allowed: its Kane energy 2|p|²/m is 2.62 eV, as a mean over polarisations.", "Some polarisation reaches 1 per μm at 1.75 eV, and at 2.42 eV all of them do, a spread of 0.67 eV. The first polarisation lies along b and the last along c, 90° apart.", "Up to 9 eV, the mean ε₂, smoothed by 0.1 eV, has peaks of 12 at 3.5 eV and 11 at 5.3 eV.", "Light of 589 nm lies above the direct gap, so the index there is the real part of a complex one, which we haven't tested and which can change fast with the wavelength. The mean index rises by 0.2652 from 656 to 486 nm, for an Abbe number of 8.2, which doesn't count, since the crystal absorbs at or near those wavelengths.", "Sunlight (AM1.5G) offers 33.5 mA/cm² above the band gap of 1.38 eV, of which a film 500 nm thick on a mirror, with no reflection at its front, absorbs 19.3 by direct transitions. With only the radiative loss of a perfect absorber with that gap, a film's efficiency would be 19.1%. With so indirect a gap a real film also absorbs with a phonon's help, as silicon does, and could be far more efficient."]}, "run_times": {"this_property": ["HSE06 single point with band energies (8 atoms, 72 k-points, bands at 4 k-points): 15 s on 16 vCPUs (AMD EPYC).", "r²SCAN+rVV10 single point with independent-particle optics (8 atoms, 80 k-points, 82 bands, k·p interpolation between the k-points): 65 s on 4 vCPUs (Intel Xeon).", "r²SCAN+rVV10 single point with independent-particle optics (8 atoms, 80 k-points, 1 k-point for the optics, 14 empty bands): 34 s on 4 vCPUs (Intel Xeon).", "Together these used 11 vCPU-minutes."]}}